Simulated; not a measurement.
{"formula": "Ba2Pt3InSn4", "space_group": "P-4m2", "property": "orbital make-up of the electronic states", "method": {"name": "r²SCAN, with Löwdin's projections of the states", "program": "our DFT code", "known_error": "In our tests on 61 crystals, our DFT code and VASP agreed within 0.05 eV on a centre and 1 point on a share nine times in ten, but another choice of orbitals often changes a share by 10 to 60% of itself, and typically moves a centre by 0.1 eV, or by 0.3 for an early metal's d and 0.7 for a metal's p."}, "notes": ["Our DFT code projects the states on free atoms' orbitals, made orthogonal by Löwdin's method, and our own script averages over energy, so counts and shares are approximate.", "A shell's centre is the mean energy of the middle 80% of its filled states, over all its element's atoms, and its marks are the means around their 10% and 90% points. Its count includes its share of the bonds, so a formally empty shell has one too.", "Energies are from the Fermi level, and states are counted down to −12 eV, or −17 for Ba 5p, In 5s, In 5p, Sn 5s and Sn 5p. A shell may have gaps between its marks, so its centre is a mean and needn't be a level. Weight in a distant band can pull a mark far out, and the centre too.", "Densities of states are of both spins, and are converged to about 5%, except beside narrow peaks and in dips. Those at the Fermi level are averaged over about 0.1 eV, so beside a steep edge they take in its tail.", "The rest of the states lies in shells that aren't named, such as most elements' outer s, or in no orbital, as between the atoms. Most metals' empty p shells aren't projected on, so their neighbours' counts and shares take in part of that weight.", "The empty d shell of Ba is projected on for the shares, and not for the counts.", "The d shell of Ba is wide enough to take in part of the neighbours' states, so its weight at the Fermi level can be too high.", "These states are calculated without spin–orbit coupling, which would split Ba 5p, In 5p, Pt 5d and Sn 5p."], "structure": {"cell": {"a": 4.763, "c": 11.148}, "sites": [["Ba", "2g", 0, 0.5, 0.2519], ["Pt", "1a", 0, 0, 0], ["Pt", "2g", 0, 0.5, 0.6165], ["In", "1b", 0.5, 0.5, 0], ["Sn", "1c", 0.5, 0.5, 0.5], ["Sn", "1d", 0, 0, 0.5], ["Sn", "2g", 0, 0.5, 0.8579]], "relaxed_in": "r²SCAN", "starting_structure": "a calculated one from the Alexandria database"}, "values": {"filled_shells": {"Ba 5p": {"electrons_per_atom": 6.0, "centre_eV": -13.49, "lower_mark_eV": -13.6, "upper_mark_eV": -12.7}, "Pt 5d": {"electrons_per_atom": 9.2, "centre_eV": -3.14, "lower_mark_eV": -4.6, "upper_mark_eV": -1.6}, "In 5s": {"electrons_per_atom": 1.2, "centre_eV": -6.01, "lower_mark_eV": -9.2, "upper_mark_eV": -1.6}, "In 5p": {"electrons_per_atom": 2.2, "centre_eV": -3.73, "lower_mark_eV": -8.8, "upper_mark_eV": -0.8}, "Sn 5s": {"electrons_per_atom": 1.5, "centre_eV": -7.51, "lower_mark_eV": -9.5, "upper_mark_eV": -2.3}, "Sn 5p": {"electrons_per_atom": 2.9, "centre_eV": -2.97, "lower_mark_eV": -6.7, "upper_mark_eV": -0.5}}, "states_at_the_fermi_level_per_eV_per_atom": 0.4, "mean_states_per_eV_per_atom_in_ranges_from_the_fermi_level": {"−1.5 to 0 eV": 0.53, "−0.3 to 0 eV": 0.45, "0 to 0.3 eV": 0.38, "0 to 1.5 eV": 0.33}, "shares_at_the_fermi_level_percent": {"Sn 5p": 41, "Ba 5d": 20, "Pt 5d": 18, "In 5p": 5, "Sn 5s": 5, "In 5s": 2, "the rest": 9}, "states_at_the_fermi_level_per_eV_per_atom_of_its_element": {"Ba 5d": 0.41, "Pt 5d": 0.24, "In 5s": 0.069, "In 5p": 0.21, "Sn 5s": 0.047, "Sn 5p": 0.41}}, "ground_state": {"method": "r²SCAN", "program": "our DFT code", "energy_above_hull_meV_per_atom": 27, "magnetic_order": "none"}, "notes_on_the_results": {"notes": ["Within 1.5 eV of the Fermi level the density of states, per eV and atom and averaged over about 0.1 eV, is highest (0.65) at −0.70 eV. Within 1.5 eV of the Fermi level it is lowest (0.14) at +1.45 eV."]}, "run_times": {"this_property": ["Our DFT code, r²SCAN single point with density of states, 2 runs (10 atoms, 256 k-points, 1,176-point k-mesh for the density of states): 41 to 48 s each on 16 vCPUs (AMD EPYC).", "Of these, the runs added for the analysis of the shells (methods run: r²SCAN) used 11 vCPU-minutes.", "Of these, the runs added for the analysis of the Fermi level (methods run: r²SCAN) used 13 vCPU-minutes.", "A calculation may also rest on runs that weren't added for it."]}}